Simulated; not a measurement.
{"formula": "Ni2MnGa", "space_group": "Fm-3m", "property": "surface energy and work function", "of": {"face": "(1 0 0)", "terminations": ["MnGa, with 2 Ni at 1.44 Å beneath it as cut", "2 Ni, with MnGa at 1.44 Å beneath it as cut"]}, "method": {"name": "r²SCAN on a slab", "program": "dft", "known_error": "In our r²SCAN tests on four faces of Fe and Ni, work functions were 0.25 to 1.0 eV too low, and Fe's mean surface energy matched measurement; other magnets' are untested."}, "notes": ["The slab was started in the crystal's magnetic order, and no other was tried at the face.", "The surface stress is rough: in our test on one face of a metal, it went from 0.8 to 1.9 N/m with the mesh and the thickness.", "The moments are sizes, for each element's outermost atoms, however deep those lie. Each is within a sphere whose radius is about 0.4 of its atom's shortest bond, so a change in that bond at the face changes the value by that alone.", "The cut breaks 24.0 Ni–Ga (2.50 Å), 24.0 Ni–Mn (2.50 Å), 12.0 Mn–Ga (2.88 Å) and 12.0 Ni–Ni (2.88 Å) bonds per nm², for the two new faces together.", "The slab's two sides differ, so its energy and stress are their means, and any pair of numbers is in the order of the terminations.", "The slab is bare and stoichiometric. A learned potential (PET-OMat) chose its cut and starting positions, from which r²SCAN relaxed it, with its middle held. A reconstruction may have been missed, and no other thickness was tried.", "The remaining notes are on the crystal's structure and ground state.", "A real form can lie above another if it is made at high pressure or temperature. DFT can also misrank two forms, as r²SCAN puts rutile above anatase, and hcp Co above bcc.", "r²SCAN can give a metal moments that are too large, or that the real one lacks, and can choose the wrong order."], "caution": "The crystal's structure or ground state is in some doubt; see the notes after the results.", "values": {"mean_surface_energy_J_per_m2": 2.12, "work_function_eV": [4.1, 4.33], "mean_tensile_surface_stress_averaged_over_directions_N_per_m": 3.1, "outer_atoms_move_out_from_slab_middle_A": [{"Mn": 0.12, "Ga": -0.01}, {"Ni": -0.1}], "moment_within_spheres_of_topmost_atoms_μB": [{"Mn": 4.06, "Ni": 0.54}, {"Mn": 3.56, "Ni": 0.72}], "their_moment_within_spheres_in_the_crystal_μB": [{"Mn": 3.65, "Ni": 0.56}, {"Mn": 3.65, "Ni": 0.56}]}, "structure": {"cell": {"a": 5.769}, "sites": [["Ni", "8c", 0.25, 0.25, 0.25], ["Mn", "4a", 0, 0, 0], ["Ga", "4b", 0.5, 0.5, 0.5]], "relaxed_in": "r²SCAN", "starting_structure": "a calculated one from the Materials Project", "slab": {"atoms": 16, "thickness_A": 11.5, "surface_cell": {"a": 4.08, "b": 4.08, "gamma": 90.0}}}, "ground_state": {"method": "r²SCAN", "program": "dft", "energy_above_hull_meV_per_atom": 11, "magnetic_order": "ferromagnetic"}, "notes_on_the_results": {"notes": ["Another cut of this face gives 2.16 J/m².", "The remaining notes are on the crystal's structure and ground state.", "The crystal lies 11 meV per atom above another structure of this formula, one from the Materials Project in space group I4/mmm."]}, "run_times": {"this_property": ["The learned potential PET-OMat, first guess at the structure, which DFT may not use (4 atoms): 10 s on 4 vCPUs (AMD EPYC).", "The learned potential PET-OMat, screening and relaxations of candidate slabs, 3 runs (at most 96 atoms): from 24 s (1 face) to 83 s (7 faces) on 16 vCPUs, summing to 2.2 min.", "r²SCAN relaxation in a fixed cell, 6 runs (spin-polarised, cell with vacuum, 4 steps): from 25 s (16 atoms, 81 k-points) to 1.9 min (32 atoms, 54 k-points) on 16 vCPUs (AMD EPYC), summing to 5.7 min.", "r²SCAN single point, 8 runs (spin-polarised): from 26 s (8 atoms, 2,300 k-points) to 2.5 min (32 atoms, 112 k-points, cell with vacuum) on 16 vCPUs (AMD EPYC), summing to 9.2 min.", "r²SCAN single point, 3 runs (4 atoms, spin-polarised): from 56 s (3,920 k-points) to 2.1 min (4,480 k-points) on 4 vCPUs (AMD EPYC), summing to 4.0 min.", "Together these used 4.8 vCPU-hours.", "These runs were for 6 cuts of its faces together."]}}